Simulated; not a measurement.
{"formula": "Sr2GaAsTe5", "space_group": "Cmc2_1", "property": "band gap under pressure", "method": {"name": "r²SCAN+rVV10, from cells of slightly less and more volume with the shape and atoms relaxed, at 0 K", "program": "dft", "known_error": "In our tests of r²SCAN on nine mostly stiff crystals without moments, the gap's dE/d ln V was on average 1.0 eV from the measured one and its dE/dP 7 meV per GPa, though a soft crystal's error per GPa can be many times that."}, "notes": ["The slopes leave out spin–orbit coupling, which can change them.", "The remaining notes are on the crystal's structure and ground state.", "Without spin–orbit coupling, a narrow gap in r²SCAN+rVV10 of a compound of Sb, Te, Hg or Tl can be too wide as well as too narrow."], "caution": "Some of these results are doubtful; see the notes after them.", "values": {"gap_slope_with_pressure_meV_per_GPa": 20.4, "gap_slope_with_log_volume_eV": -0.77, "least_direct_gap_slope_with_log_volume_eV": -0.66, "hydrostatic_bulk_modulus_GPa": 37.6}, "structure": {"cell": {"a": 4.316, "b": 19.699, "c": 13.385}, "sites": [["Sr", "4a", 0, 0.1104, 0], ["Sr", "4a", 0, 0.1282, 0.377], ["Ga", "4a", 0, 0.4322, 0.2393], ["As", "4a", 0, 0.2173, 0.6601], ["Te", "4a", 0, 0.0496, 0.6264], ["Te", "4a", 0, 0.2782, 0.0186], ["Te", "4a", 0, 0.3075, 0.3136], ["Te", "4a", 0, 0.3521, 0.6857], ["Te", "4a", 0, 0.4984, 0.9033]], "relaxed_in": "r²SCAN+rVV10", "starting_structure": "a calculated one from the Alexandria database"}, "ground_state": {"method": "r²SCAN+rVV10", "program": "dft", "energy_above_hull_meV_per_atom": 33, "band_gap_eV": 0.93, "band_gap_with_spin_orbit_eV": 0.84, "magnetic_order": "none"}, "notes_on_the_results": {"notes": ["With 2% less and more volume (steps of 0.02 in ln V), and the shape and atoms relaxed, the pressure changes by +0.79 and −0.72 GPa, which is a bulk modulus of 37.6 GPa. Each 1% of volume changes a by 0.24%, b by 0.40% and c by 0.36%.", "The r²SCAN+rVV10 gap changes by +16 meV when squeezed and by −15 meV when stretched, so dE/d ln V is −0.77 eV and dE/dP is 20.4 meV per GPa.", "The least direct gap changes by +13 meV when squeezed and by −13 meV when stretched, so its dE/d ln V is −0.66 eV and its dE/dP is 17.6 meV per GPa.", "Its elastic constants didn't settle whether the structure is mechanically stable, and these results are for it with its symmetry kept.", "A slope of under 1 eV in the volume is within the method's error, so even its sign is unsure."]}, "run_times": {"this_property": ["r²SCAN+rVV10 relaxation in a fixed cell, 6 runs (18 atoms, 80 k-points): from 28 s (3 steps) to 2.6 min (6 steps) on 16 vCPUs, summing to 8.3 min.", "r²SCAN+rVV10 single point with band energies, 3 runs (18 atoms, 80 k-points, bands at 22 k-points): 30 to 39 s each on 16 vCPUs (Intel Xeon), summing to 1.7 min.", "Together these used 2.7 vCPU-hours."]}}